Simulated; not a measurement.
{"material": "amorphous SiO₂/largely crystalline HfO₂ with an oxide layer of Ga", "family": "dipole layers between amorphous silica and largely crystalline hafnia", "design": {"dopant": "Ga", "codopant": null, "share": 50}, "added_cations_1e14_per_cm2": {"Ga": 7.26}, "method": "Learned potentials made this structure. NEP89 quenched the two films, and PET-MAD relaxed them, and then, with every mass set to 25 u, melted the middle of the stack at 5000 K, held it at 3200 K for 4.5 ps, cooled it to 1400 K in 9 ps and then to 100 K, and relaxed it. r²SCAN at 500 eV (PAW, Γ point, dipole correction) then relaxed it for up to 12 steps, towards 0.12 eV/Å. Atoms tagged 0 stayed where the potentials put them, and those tagged 2 moved as one body. The undoped stacks' and crystalline oxides' values were calculated beforehand in the DFT code, with the same PAW files. A threshold shift is the vacuum step of a blank, which is the same stack with a layer of HfO₂, less this stack's.", "check_against_measurements": "This method missed its check: for six elements, differences between mean shifts were 0.32 V off, where 0.25 was allowed and predicting no change gives 0.44. That supports a large change's direction, and not its size. The other quantities are unchecked. No measured shift was compared for Ga.", "limits": "There is no silicon channel, gate metal or fixed charge, and the layer was put at the interface by hand. The potentials have no explicit long-range electrostatics. PET-MAD's energies favour large dipoles more than r²SCAN's do, so it probably exaggerates differences between layers. The slab's free faces can set its gap. The melt's height is fixed by an assumed volume for each oxide, which the added thickness mostly repeats.", "note": "This is one small glass. Its step scatters from glass to glass by 0.6 to 1.2 V, depending on the layer, so only the mean of many is a prediction. A state's shares are as the DFT code divides it among the atoms, and another division would give other shares.", "zero_of_the_shifts": "The blank only adds HfO₂ to HfO₂, which should shift nothing, yet its vacuum step lies 0.26 ± 0.05 V from that of the stack with no layer, for an unknown cause. So the zero of these shifts is unsure by about that much, and those from the blank were mostly more negative than the measured ones.", "threshold_shift_of_all_cells_V": {"mean": 0.137, "standard_error": 0.067, "cells": 128, "mean_from_the_stack_with_no_layer": 0.402}, "r2SCAN": {"vacuum_step_hafnia_less_silica_eV": -1.137, "slab_gap_eV": 4.013, "highest_filled_state_shares": {"Si": 0.0, "O": 0.95, "Hf": 0.05, "Ga": 0.0}, "lowest_empty_state_shares": {"Si": 0.04, "O": 0.53, "Hf": 0.24, "Ga": 0.2}, "threshold_shift_V": -0.729, "largest_force_left_eV_per_angstrom": 0.438, "dopants": {"Ga": {"effective_coordination_number": 4.11, "oxygen_bond_angstrom": 1.877, "share_of_its_oxygens_on_Si": 0.69, "share_of_its_oxygens_on_Hf": 0.66}}, "Si_O_Si_bridges": 37, "oxygens_on_one_Si": 24, "O_O_bonds": 0}, "structure_from_the_learned_potentials": {"cell_angstrom": [10.5, 10.5, 29.0], "elements": "Si O O O O Si O Si O O O O O O O O Si O O O O Si Si O Si Si Si Si O O O O O O O O O Si O O O Si Si O O O Si O Si Si Si Si O O Si O O O O O O O Si Si O O Si Si O Si O O O O O O O Hf O O O O O O Hf Hf Hf Hf Hf Hf Hf O O Hf Hf Hf Hf Hf Hf Hf Hf Hf Hf O O O O O Hf O O O Hf O O Hf O O O O O O O O O O O O O Hf O O Hf O O O O O Hf O O O O O Ga O O Ga Ga O O O O Ga Ga Ga O O O O O O Ga Ga", "tags": "00000110011001011111111110001000100000011011111001110100100101001111111022111212111212111222212111111221221221112122111222122212221122221112211211111111111111111111", "positions_angstrom": [[9.438, 1.567, 7.566], [3.667, 6.087, 7.726], [10.252, 8.343, 5.946], [7.912, 2.169, 7.719], [0.241, 3.894, 8.848], [10.434, 9.114, 11.97], [2.559, 2.637, 15.956], [0.986, 3.529, 7.474], [6.335, 0.138, 7.481], [6.556, 5.377, 11.562], [6.829, 2.839, 11.825], [3.45, 8.221, 9.249], [4.907, 9.695, 5.589], [1.041, 2.072, 11.175], [9.073, 8.654, 8.445], [9.704, 1.618, 13.111], [1.634, 6.542, 14.424], [4.936, 1.365, 11.996], [0.299, 5.213, 11.158], [7.354, 9.544, 15.309], [1.353, 8.995, 12.694], [6.178, 6.847, 11.037], [7.385, 0.649, 15.645], [0.107, 6.54, 13.764], [9.953, 4.854, 9.863], [6.342, 1.71, 7.836], [2.511, 9.424, 8.659], [1.383, 8.343, 6.149], [9.272, 9.267, 13.158], [2.467, 2.821, 7.597], [5.47, 8.047, 7.529], [5.261, 2.635, 7.02], [7.33, 0.362, 11.284], [9.355, 0.16, 6.786], [1.267, 4.969, 6.8], [10.402, 2.577, 6.71], [9.43, 6.233, 9.186], [3.481, 10.419, 6.001], [10.253, 1.352, 8.96], [1.844, 10.386, 9.755], [5.325, 6.516, 9.709], [2.72, 5.62, 6.479], [2.911, 1.699, 14.64], [8.592, 4.055, 10.33], [5.957, 1.797, 9.442], [5.206, 7.502, 12.188], [0.676, 2.146, 12.78], [7.583, 8.795, 6.201], [6.082, 9.27, 6.666], [6.2, 1.495, 11.021], [4.374, 7.214, 13.568], [8.968, 7.666, 9.745], [2.229, 6.995, 5.716], [10.154, 10.439, 11.11], [9.071, 9.065, 6.857], [2.196, 9.582, 5.431], [8.653, 1.185, 16.442], [1.453, 8.596, 7.755], [3.56, 4.339, 5.813], [7.501, 7.654, 10.5], [3.37, 10.364, 7.641], [10.053, 7.95, 10.934], [4.518, 7.212, 8.538], [3.714, 2.834, 6.5], [0.548, 8.644, 17.959], [8.45, 4.471, 12.992], [7.32, 8.274, 16.389], [7.635, 4.201, 11.605], [0.806, 3.608, 13.422], [0.621, 0.859, 10.2], [9.045, 4.794, 15.559], [3.457, 1.497, 5.57], [0.394, 9.777, 21.543], [3.899, 2.003, 21.751], [8.578, 5.848, 18.876], [0.324, 3.246, 17.388], [5.63, 8.598, 19.877], [7.398, 0.531, 23.132], [8.846, 0.373, 19.244], [7.393, 9.777, 21.544], [7.331, 3.047, 17.933], [5.022, 6.0, 14.446], [0.447, 6.181, 17.408], [5.645, 6.938, 23.562], [7.416, 4.471, 19.463], [3.897, 0.529, 23.13], [9.254, 2.058, 18.193], [0.263, 9.862, 19.504], [2.134, 2.343, 17.958], [2.146, 8.368, 22.027], [9.146, 3.121, 22.047], [9.144, 4.495, 23.516], [2.147, 1.681, 23.567], [4.398, 9.978, 16.097], [5.646, 8.368, 22.027], [9.398, 7.406, 18.091], [7.305, 5.238, 14.805], [5.553, 2.112, 18.212], [3.942, 4.372, 15.508], [3.869, 4.776, 19.469], [4.071, 9.78, 19.437], [7.395, 5.787, 23.142], [3.895, 5.788, 23.141], [3.716, 0.929, 18.045], [9.145, 6.936, 23.562], [5.644, 9.742, 23.494], [9.285, 8.434, 19.912], [2.144, 4.495, 23.516], [5.647, 3.12, 22.048], [7.143, 1.247, 14.13], [5.555, 3.326, 19.91], [4.415, 0.978, 14.65], [0.395, 5.787, 23.14], [1.794, 5.175, 15.301], [3.894, 4.528, 21.562], [0.397, 0.531, 23.13], [2.46, 3.273, 19.686], [6.977, 6.521, 16.455], [2.699, 6.315, 19.237], [0.395, 4.529, 21.561], [5.645, 4.496, 23.516], [7.396, 4.529, 21.561], [2.181, 9.092, 19.928], [0.396, 2.006, 21.752], [9.149, 9.74, 23.495], [2.144, 6.937, 23.56], [5.886, 3.668, 14.99], [3.896, 7.251, 21.745], [0.395, 7.25, 21.744], [9.146, 8.366, 22.027], [6.025, 0.817, 16.591], [8.978, 3.191, 19.88], [2.148, 3.12, 22.047], [9.147, 1.68, 23.569], [7.395, 7.25, 21.744], [7.398, 2.005, 21.753], [5.868, 0.532, 19.382], [5.654, 5.723, 18.911], [2.147, 7.33, 17.646], [5.649, 1.68, 23.569], [2.147, 9.742, 23.496], [3.733, 6.152, 16.771], [7.721, 8.698, 17.942], [3.891, 9.776, 21.542], [5.36, 6.734, 17.409], [2.823, 6.652, 13.327], [7.618, 6.894, 13.797], [0.165, 4.718, 16.328], [2.166, 9.326, 14.26], [2.45, 0.079, 15.561], [1.815, 1.232, 13.526], [3.5, 8.887, 17.654], [5.64, 8.434, 16.635], [8.331, 0.544, 12.769], [5.418, 2.222, 13.602], [7.304, 9.758, 19.558], [0.718, 1.094, 18.596], [3.645, 3.115, 13.898], [8.985, 7.877, 16.049], [1.665, 7.848, 15.395], [4.053, 8.684, 14.341], [4.145, 3.623, 17.603], [9.119, 7.741, 14.221], [10.248, 4.911, 12.829]]}, "structure_after_r2SCAN": {"cell_angstrom": [10.5, 10.5, 29.0], "elements": "Si O O O O Si O Si O O O O O O O O Si O O O O Si Si O Si Si Si Si O O O O O O O O O Si O O O Si Si O O O Si O Si Si Si Si O O Si O O O O O O O Si Si O O Si Si O Si O O O O O O O Hf O O O O O O Hf Hf Hf Hf Hf Hf Hf O O Hf Hf Hf Hf Hf Hf Hf Hf Hf Hf O O O O O Hf O O O Hf O O Hf O O O O O O O O O O O O O Hf O O Hf O O O O O Hf O O O O O Ga O O Ga Ga O O O O Ga Ga Ga O O O O O O Ga Ga", "tags": "00000110011001011111111110001000100000011011111001110100100101001111111022111212111212111222212111111221221221112122111222122212221122221112211211111111111111111111", "positions_angstrom": [[9.438, 1.567, 7.566], [3.667, 6.087, 7.726], [10.252, 8.343, 5.946], [7.912, 2.169, 7.719], [0.241, 3.894, 8.848], [10.689, 9.075, 11.926], [2.982, 2.528, 15.843], [0.986, 3.529, 7.474], [6.335, 0.138, 7.481], [6.704, 5.399, 11.489], [6.604, 2.845, 11.762], [3.45, 8.221, 9.249], [4.907, 9.695, 5.589], [1.162, 2.129, 11.111], [9.073, 8.654, 8.445], [10.048, 1.594, 13.194], [1.906, 6.395, 14.304], [5.268, 0.799, 11.884], [0.114, 5.146, 11.229], [7.656, 9.452, 15.215], [1.618, 8.953, 12.627], [6.32, 6.864, 10.978], [7.715, 0.565, 15.526], [0.383, 6.453, 13.674], [9.887, 4.813, 9.864], [6.342, 1.71, 7.836], [2.511, 9.424, 8.659], [1.383, 8.343, 6.149], [9.537, 9.208, 13.113], [2.467, 2.821, 7.597], [5.47, 8.047, 7.529], [5.261, 2.635, 7.02], [7.802, 0.62, 11.078], [9.355, 0.16, 6.786], [1.267, 4.969, 6.8], [10.402, 2.577, 6.71], [9.43, 6.233, 9.186], [3.481, 10.419, 6.001], [10.253, 1.352, 8.96], [1.884, 10.412, 9.743], [5.415, 6.559, 9.676], [2.72, 5.62, 6.479], [3.27, 1.553, 14.548], [8.535, 3.932, 10.248], [5.961, 1.772, 9.414], [5.415, 7.533, 12.149], [0.974, 2.176, 12.753], [7.583, 8.795, 6.201], [6.082, 9.27, 6.666], [6.389, 1.377, 10.909], [4.649, 7.094, 13.514], [9.072, 7.686, 9.744], [2.229, 6.995, 5.716], [10.331, 10.465, 11.178], [9.071, 9.065, 6.857], [2.196, 9.582, 5.431], [8.999, 1.05, 16.334], [1.453, 8.596, 7.755], [3.56, 4.339, 5.813], [7.629, 7.723, 10.521], [3.37, 10.364, 7.641], [10.263, 7.991, 10.822], [4.518, 7.212, 8.538], [3.714, 2.834, 6.5], [0.983, 8.425, 17.909], [8.444, 4.183, 12.952], [7.681, 8.242, 16.356], [7.613, 4.104, 11.552], [1.066, 3.649, 13.371], [0.686, 0.912, 10.175], [9.448, 4.711, 15.295], [3.457, 1.497, 5.57], [0.825, 9.621, 21.464], [4.329, 1.847, 21.672], [8.88, 5.719, 18.737], [0.708, 3.082, 17.259], [6.033, 8.426, 19.792], [7.828, 0.375, 23.053], [9.264, 0.235, 19.2], [7.824, 9.621, 21.466], [7.743, 2.856, 17.883], [5.376, 5.845, 14.258], [0.745, 5.988, 17.316], [6.076, 6.782, 23.484], [7.827, 4.287, 19.392], [4.327, 0.374, 23.052], [9.653, 1.88, 18.103], [0.705, 9.682, 19.42], [2.513, 2.198, 17.863], [2.576, 8.212, 21.949], [9.577, 2.966, 21.968], [9.575, 4.34, 23.438], [2.578, 1.525, 23.488], [4.691, 9.88, 16.111], [6.077, 8.212, 21.948], [9.773, 7.27, 18.01], [7.584, 5.166, 14.761], [5.935, 1.989, 18.101], [4.372, 4.235, 15.478], [4.261, 4.597, 19.41], [4.468, 9.58, 19.342], [7.826, 5.632, 23.063], [4.326, 5.632, 23.062], [4.104, 0.724, 17.87], [9.576, 6.781, 23.484], [6.075, 9.586, 23.415], [9.717, 8.271, 19.835], [2.574, 4.34, 23.437], [6.078, 2.964, 21.969], [7.455, 1.175, 14.003], [5.972, 3.166, 19.831], [4.729, 0.728, 14.546], [0.826, 5.631, 23.062], [2.128, 5.097, 15.263], [4.324, 4.372, 21.483], [0.827, 0.375, 23.052], [2.854, 3.064, 19.633], [7.308, 6.529, 16.34], [3.081, 6.101, 19.055], [0.825, 4.373, 21.482], [6.076, 4.34, 23.437], [7.827, 4.374, 21.482], [2.6, 8.97, 19.897], [0.827, 1.85, 21.673], [9.579, 9.584, 23.416], [2.575, 6.781, 23.482], [6.258, 3.707, 15.396], [4.327, 7.095, 21.667], [0.825, 7.095, 21.665], [9.577, 8.211, 21.949], [6.363, 0.75, 16.46], [9.416, 3.052, 19.78], [2.578, 2.964, 21.968], [9.577, 1.524, 23.49], [7.826, 7.095, 21.666], [7.828, 1.85, 21.674], [6.244, 0.386, 19.259], [6.028, 5.543, 18.815], [2.502, 7.064, 17.434], [6.079, 1.524, 23.491], [2.578, 9.587, 23.417], [4.198, 6.039, 16.62], [8.145, 8.639, 17.893], [4.322, 9.62, 21.464], [5.746, 6.671, 17.404], [3.11, 6.533, 13.232], [8.004, 6.751, 13.66], [0.505, 4.549, 16.19], [2.484, 9.16, 14.2], [2.717, -0.008, 15.429], [2.188, 1.286, 13.371], [3.777, 8.678, 17.588], [6.006, 8.438, 16.73], [8.729, 0.55, 12.627], [5.68, 1.846, 13.372], [7.705, 9.653, 19.488], [1.126, 0.907, 18.465], [4.201, 2.923, 13.808], [9.34, 7.827, 15.983], [1.942, 7.705, 15.286], [4.336, 8.501, 14.371], [4.448, 3.453, 17.603], [9.435, 7.669, 14.162], [10.229, 4.782, 12.956]]}, "run_times": ["melt and quench of 2 cells with the learned potential PET-MAD, 64 runs (164 atoms): 2,658 to 6,344 s each on 4 vCPUs (AMD EPYC, Intel Xeon).", "r²SCAN relaxation, 128 runs (164 atoms): 89 to 1,094 s each on 16 vCPUs (AMD EPYC, Intel Xeon).", "HSE06 single point, 4 runs (164 atoms): 358 to 728 s each on 16 vCPUs (AMD EPYC, Intel Xeon)."]}